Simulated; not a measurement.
{"formula": "Ba2BiSbO6", "space_group": "R-3", "property": "electric field gradients and quadrupole couplings", "method": {"name": "r²SCAN", "program": "dft", "known_error": "In our tests on 74 crystals, 83 quadrupole couplings of various elements lay typically 10% from the measured ones, and within 25% four times in five, though small ones can be far off."}, "notes": ["The gradients are for atoms at rest. Vzz is the tensor's principal value of largest size. A coupling is the size of eQVzz/h, for the isotope's tabulated quadrupole moment Q (Stone, IAEA, INDC(NDS)-0833, 2021, and for Bi arXiv:2503.19488). The gradients are calculated with harder PAW data than usual, which can change the gradients at elements other than Bi by about a tenth.", "Spin–orbit coupling is left out, which can move the gradients at and beside Bi and Sb. In our tests it moved some heavy elements' by next to nothing, and Bi's in Bi₂Se₃ by over half.", "The remaining notes are on the crystal's structure and ground state.", "With spin–orbit coupling a gap in r²SCAN is usually too narrow, so it needn't be nearer the real one than the gap without."], "structure": {"cell": {"a": 6.08, "c": 14.734}, "sites": [["Ba", "6c", 0, 0, 0.2509], ["Bi", "3a", 0, 0, 0], ["Sb", "3b", 0, 0, 0.5], ["O", "18f", 0.027, 0.4679, 0.2447]], "relaxed_in": "r²SCAN", "starting_structure": "a measured one from the Crystallography Open Database"}, "values": {"sites": {"Ba": {"Vzz_1e21_V_per_m2": 3.38, "asymmetry": 0.0, "isotope": "137Ba", "quadrupole_coupling_size_MHz": 19.3, "highest_NQR_line_MHz": 9.65}, "Bi": {"Vzz_1e21_V_per_m2": 0.35, "asymmetry": 0.0, "Vzz_axis": "along c", "isotope": "209Bi", "quadrupole_coupling_size_MHz": 3.6, "highest_NQR_line_MHz": 0.6}, "Sb": {"Vzz_1e21_V_per_m2": 0.135, "asymmetry": 0.0, "isotope": "121Sb", "quadrupole_coupling_size_MHz": 1.78, "highest_NQR_line_MHz": 0.533}, "O": {"Vzz_1e21_V_per_m2": 9.23, "asymmetry": 0.04, "isotope": "17O", "quadrupole_coupling_size_MHz": 5.71, "highest_NQR_line_MHz": 1.71}}}, "ground_state": {"method": "r²SCAN", "program": "dft", "energy_above_hull_meV_per_atom": 0, "magnetic_order": "none"}, "notes_on_the_results": {"notes": ["By Löwdin's projections, Bi's p orbital along the axis of Vzz holds 0.52 electrons, and the two across it 0.51 each on average. These counts move charge from anions to cations, so they compare only between sites with like neighbours, and to about 0.03 electron. In our tests an imbalance of under 0.2 electron followed the gradient poorly.", "The remaining notes are on the crystal's structure and ground state.", "Without spin–orbit coupling, a wide gap in r²SCAN of an oxide of Bi is typically within about 10% of the measured edge of absorption."]}, "run_times": {"this_property": ["r²SCAN single point with electric field gradients (10 atoms, 6×6×6 k-mesh, 800 eV cutoff): 17 s on 4 vCPUs (AMD EPYC).", "r²SCAN single point (10 atoms, 6×6×6 k-mesh): 10 s on 4 vCPUs (AMD EPYC).", "Together these used 1.8 vCPU-minutes."]}}